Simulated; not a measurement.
{"material": "amorphous SiO₂/largely crystalline HfO₂ with an oxide layer of 75% Ag and 25% Sr", "family": "dipole layers between amorphous silica and largely crystalline hafnia", "design": {"dopant": "Ag", "codopant": "Sr", "share": 25}, "added_cations_1e14_per_cm2": {"Ag": 5.44, "Sr": 1.81}, "method": "Learned potentials made this structure. NEP89 quenched the two films, and PET-MAD relaxed them, and then, with every mass set to 25 u, melted the middle of the stack at 5000 K, held it at 3200 K for 4.5 ps, cooled it to 1400 K in 9 ps and then to 100 K, and relaxed it. r²SCAN at 500 eV (PAW, Γ point, dipole correction) then relaxed it for up to 12 steps, towards 0.12 eV/Å. Atoms tagged 0 stayed where the potentials put them, and those tagged 2 moved as one body. The undoped stacks' and crystalline oxides' values were calculated beforehand in the DFT code, with the same PAW files. A threshold shift is the vacuum step of a blank, which is the same stack with a layer of HfO₂, less this stack's.", "check_against_measurements": "This method missed its check: for six elements, differences between mean shifts were 0.32 V off, where 0.25 was allowed and predicting no change gives 0.44. That supports a large change's direction, and not its size. The other quantities are unchecked. No measured shift was compared for Ag. Measured with Sr alone, in other stacks: the most negative of five caps of unknown dose (Kirsch et al., Applied Physics Letters, 2008), whose shifts were 0.25 to 0.6 V in size (Sivasubramani et al., VLSI Symposium 2007).", "limits": "There is no silicon channel, gate metal or fixed charge, and the layer was put at the interface by hand. The potentials have no explicit long-range electrostatics. PET-MAD's energies favour large dipoles more than r²SCAN's do, so it probably exaggerates differences between layers. The slab's free faces can set its gap. The melt's height is fixed by an assumed volume for each oxide, which the added thickness mostly repeats.", "note": "This is one small glass. Its step scatters from glass to glass by 0.6 to 1.2 V, depending on the layer, so only the mean of many is a prediction. A state's shares are as the DFT code divides it among the atoms, and another division would give other shares.", "zero_of_the_shifts": "The blank only adds HfO₂ to HfO₂, which should shift nothing, yet its vacuum step lies 0.26 ± 0.05 V from that of the stack with no layer, for an unknown cause. So the zero of these shifts is unsure by about that much, and those from the blank were mostly more negative than the measured ones.", "threshold_shift_of_all_cells_V": {"mean": -1.051, "standard_error": 0.075, "cells": 123, "mean_from_the_stack_with_no_layer": -0.787}, "r2SCAN": {"vacuum_step_hafnia_less_silica_eV": 0.288, "slab_gap_eV": 0.479, "highest_filled_state_shares": {"O": 0.96, "Si": 0.0, "Hf": 0.04, "Sr": 0.0, "Ag": 0.0}, "lowest_empty_state_shares": {"O": 0.34, "Si": 0.01, "Hf": 0.02, "Sr": 0.01, "Ag": 0.62}, "threshold_shift_V": -1.564, "largest_force_left_eV_per_angstrom": 0.076, "dopants": {"Ag": {"effective_coordination_number": 2.53, "oxygen_bond_angstrom": 2.265, "share_of_its_oxygens_on_Si": 0.6, "share_of_its_oxygens_on_Hf": 0.73}, "Sr": {"effective_coordination_number": 4.75, "oxygen_bond_angstrom": 2.458, "share_of_its_oxygens_on_Si": 0.33, "share_of_its_oxygens_on_Hf": 0.67}}, "Si_O_Si_bridges": 44, "oxygens_on_one_Si": 8, "O_O_bonds": 0}, "structure_from_the_learned_potentials": {"cell_angstrom": [10.5, 10.5, 29.0], "elements": "O O O O O O Si O Si Si Si O O O O O Si Si Si O O O O O O Si Si Si O O O Si O O O O Si O O O O Si O O O O Si Si O O Si Si O O Si O O O O O Si Si Si Si O O O Si O O O Si O O Hf O O Hf Hf Hf O O O Hf O O O O Hf O O O Hf O O Hf O O O O Hf O Hf O O Hf O O O O O O Hf Hf Hf O Hf Hf O O O Hf Hf O Hf O O O Hf O Hf O O O O O O O O Hf Hf O O Hf O Sr Sr Ag Ag Ag Ag Ag O O O O Ag", "tags": "0100011001001011101011011001110111101000011011110111000011000001101010102222111211211221221221212221112212222111221111111222111212112121212222111111111111111", "positions_angstrom": [[2.609, 7.785, 8.429], [10.103, 6.035, 14.663], [5.663, 5.964, 8.646], [4.306, 8.141, 6.48], [8.296, 1.01, 6.317], [7.928, 0.206, 12.894], [0.733, 7.226, 14.717], [8.242, 5.737, 7.641], [5.286, 4.387, 8.579], [8.484, 5.468, 10.893], [10.488, 8.053, 6.594], [6.395, 3.799, 7.57], [3.293, 3.254, 11.479], [2.153, 3.563, 5.86], [5.534, 3.559, 9.921], [1.239, 9.938, 9.565], [2.206, 4.433, 11.827], [8.825, 5.439, 6.154], [1.295, 8.316, 9.237], [3.838, 4.085, 7.917], [4.55, 1.151, 10.193], [2.874, 5.941, 12.012], [0.274, 1.742, 6.15], [7.23, 4.581, 11.453], [5.145, 9.884, 13.955], [6.728, 1.001, 6.647], [0.624, 3.317, 6.395], [3.685, 9.876, 13.237], [7.863, 6.651, 9.934], [9.489, 0.072, 10.836], [6.477, 1.127, 8.275], [5.668, 0.284, 9.41], [1.376, 4.045, 13.121], [6.776, 10.212, 10.472], [5.606, 2.482, 12.225], [6.797, 8.0, 7.665], [0.34, 3.7, 9.578], [1.538, 8.068, 6.076], [9.853, 0.628, 8.345], [2.889, 5.972, 6.405], [6.051, 10.086, 6.223], [2.223, 7.439, 12.04], [0.488, 2.124, 10.08], [4.785, 4.361, 5.501], [3.452, 0.816, 12.488], [1.438, 4.547, 10.38], [4.157, 1.925, 11.576], [0.08, 0.577, 9.751], [9.567, 6.902, 5.856], [9.435, 4.444, 10.024], [7.979, 0.468, 11.309], [8.765, 5.554, 13.846], [9.976, 4.324, 5.825], [4.895, 9.647, 8.545], [7.15, 6.618, 8.458], [6.222, 2.207, 5.664], [1.97, 6.567, 15.506], [1.353, 7.617, 10.673], [7.487, 4.775, 5.391], [0.604, 3.731, 7.949], [3.409, 4.463, 6.383], [5.507, 8.925, 7.227], [6.265, 3.812, 5.95], [6.585, 3.179, 11.084], [3.355, 8.618, 12.22], [0.049, 7.833, 8.246], [1.133, 7.638, 13.208], [2.859, 7.511, 6.845], [7.524, 6.371, 14.552], [9.984, 9.557, 6.245], [9.044, 6.088, 12.277], [9.77, 0.587, 6.738], [8.785, 3.514, 21.595], [1.792, 8.765, 21.601], [7.035, 10.179, 22.08], [3.535, 1.119, 23.609], [0.05, 5.062, 19.9], [1.77, 3.876, 19.416], [2.334, 6.942, 17.519], [5.287, 2.266, 23.183], [0.493, 7.272, 18.021], [0.955, 10.389, 17.607], [3.541, 8.81, 23.56], [8.985, 1.269, 19.589], [7.144, 5.161, 19.891], [1.788, 6.044, 21.792], [7.038, 6.37, 23.604], [10.396, 10.315, 20.031], [7.037, 4.929, 22.078], [1.788, 3.516, 21.597], [8.273, 5.546, 17.514], [5.29, 3.512, 21.596], [3.536, 10.178, 22.083], [8.015, 8.45, 16.658], [8.787, 8.763, 21.598], [6.828, 6.828, 16.476], [0.038, 6.37, 23.606], [5.286, 0.792, 21.794], [7.037, 1.12, 23.604], [6.402, 3.322, 16.107], [10.054, 8.918, 17.398], [0.044, 8.531, 15.433], [8.786, 2.267, 23.18], [3.538, 3.561, 23.554], [6.396, 7.469, 18.614], [1.789, 7.514, 23.184], [1.788, 0.793, 21.793], [0.036, 1.121, 23.607], [3.539, 6.368, 23.605], [2.076, 4.774, 17.631], [2.9, 8.743, 17.014], [3.546, 4.737, 19.992], [0.037, 10.18, 22.082], [3.538, 4.929, 22.078], [7.256, 9.259, 18.511], [5.59, 2.696, 18.698], [5.101, 6.109, 19.424], [4.29, 9.563, 16.005], [8.922, 8.085, 19.055], [2.817, 2.226, 18.734], [5.285, 7.803, 15.839], [5.288, 7.516, 23.18], [1.787, 2.266, 23.182], [0.036, 8.811, 23.558], [4.636, 1.015, 18.597], [3.475, 10.446, 19.873], [8.574, 2.702, 18.255], [8.787, 0.79, 21.792], [1.614, 0.603, 19.311], [5.286, 8.764, 21.595], [6.998, 3.832, 17.867], [5.667, 10.064, 17.584], [5.288, 6.041, 21.79], [7.152, 0.193, 19.942], [7.035, 8.812, 23.554], [3.916, 1.061, 16.677], [7.037, 3.563, 23.556], [8.803, 0.066, 17.931], [0.034, 3.562, 23.553], [0.037, 4.93, 22.079], [8.788, 7.516, 23.183], [8.788, 6.042, 21.792], [0.388, 2.253, 19.508], [8.925, 6.132, 19.312], [8.598, 3.96, 13.902], [7.088, 2.134, 14.266], [3.982, 3.525, 16.638], [9.707, 1.963, 16.477], [0.952, 4.263, 15.719], [1.52, 0.935, 15.522], [7.028, 8.575, 13.838], [10.487, 2.566, 13.872], [5.438, 5.354, 17.57], [2.741, 9.838, 14.543], [3.564, 7.163, 19.055], [7.747, 2.065, 10.903], [9.729, 10.418, 14.307]]}, "structure_after_r2SCAN": {"cell_angstrom": [10.5, 10.5, 29.0], "elements": "O O O O O O Si O Si Si Si O O O O O Si Si Si O O O O O O Si Si Si O O O Si O O O O Si O O O O Si O O O O Si Si O O Si Si O O Si O O O O O Si Si Si Si O O O Si O O O Si O O Hf O O Hf Hf Hf O O O Hf O O O O Hf O O O Hf O O Hf O O O O Hf O Hf O O Hf O O O O O O Hf Hf Hf O Hf Hf O O O Hf Hf O Hf O O O Hf O Hf O O O O O O O O Hf Hf O O Hf O Sr Sr Ag Ag Ag Ag Ag O O O O Ag", "tags": "0100011001001011101011011001110111101000011011110111000011000001101010102222111211211221221221212221112212222111221111111222111212112121212222111111111111111", "positions_angstrom": [[2.609, 7.785, 8.429], [10.026, 5.949, 14.639], [5.663, 5.964, 8.646], [4.306, 8.141, 6.48], [8.296, 1.01, 6.317], [7.942, 0.331, 12.849], [0.626, 7.158, 14.604], [8.242, 5.737, 7.641], [5.286, 4.387, 8.579], [8.466, 5.4, 10.872], [10.488, 8.053, 6.594], [6.395, 3.799, 7.57], [3.246, 3.166, 11.58], [2.153, 3.563, 5.86], [5.486, 3.569, 9.931], [1.226, 9.886, 9.607], [2.122, 4.31, 11.893], [8.825, 5.439, 6.154], [1.287, 8.276, 9.235], [3.838, 4.085, 7.917], [4.536, 1.173, 10.141], [2.756, 5.816, 12.112], [0.274, 1.742, 6.15], [7.205, 4.542, 11.461], [5.115, 9.634, 13.828], [6.728, 1.001, 6.647], [0.624, 3.317, 6.395], [3.667, 9.705, 13.094], [7.86, 6.615, 9.942], [9.453, 0.031, 10.804], [6.477, 1.127, 8.275], [5.659, 0.286, 9.396], [1.252, 3.855, 13.156], [6.745, 10.204, 10.479], [5.599, 2.419, 12.208], [6.797, 8.0, 7.665], [0.314, 3.646, 9.572], [1.538, 8.068, 6.076], [9.853, 0.628, 8.345], [2.889, 5.972, 6.405], [6.051, 10.086, 6.223], [2.13, 7.318, 11.99], [0.478, 2.076, 10.08], [4.785, 4.361, 5.501], [3.495, 0.677, 12.41], [1.39, 4.456, 10.44], [4.15, 1.861, 11.565], [0.072, 0.534, 9.749], [9.567, 6.902, 5.856], [9.396, 4.377, 9.982], [7.961, 0.494, 11.25], [8.736, 5.367, 13.82], [9.976, 4.324, 5.825], [4.895, 9.647, 8.545], [7.15, 6.618, 8.458], [6.222, 2.207, 5.664], [1.914, 6.538, 15.331], [1.299, 7.46, 10.604], [7.487, 4.775, 5.391], [0.604, 3.731, 7.949], [3.409, 4.463, 6.383], [5.507, 8.925, 7.227], [6.265, 3.812, 5.95], [6.55, 3.154, 11.067], [3.295, 8.468, 12.078], [0.049, 7.833, 8.246], [0.983, 7.588, 13.089], [2.859, 7.511, 6.845], [7.418, 6.091, 14.474], [9.984, 9.557, 6.245], [9.06, 5.938, 12.273], [9.77, 0.587, 6.738], [8.507, 3.226, 21.426], [1.514, 8.477, 21.432], [6.758, 9.89, 21.911], [3.258, 0.831, 23.44], [-0.23, 4.864, 19.705], [1.496, 3.697, 19.243], [2.242, 6.858, 17.377], [5.009, 1.978, 23.014], [0.45, 7.27, 17.845], [0.614, 10.413, 17.402], [3.263, 8.522, 23.391], [8.707, 1.04, 19.468], [6.859, 4.863, 19.756], [1.511, 5.755, 21.623], [6.76, 6.081, 23.435], [10.148, 10.095, 19.827], [6.759, 4.64, 21.909], [1.51, 3.227, 21.428], [8.083, 5.332, 17.463], [5.012, 3.224, 21.427], [3.259, 9.89, 21.914], [7.809, 8.192, 16.525], [8.509, 8.475, 21.429], [6.633, 6.524, 16.416], [-0.239, 6.081, 23.437], [5.008, 0.503, 21.625], [6.76, 0.832, 23.435], [6.241, 3.368, 15.999], [9.795, 8.77, 17.287], [-0.102, 8.476, 15.274], [8.508, 1.978, 23.01], [3.261, 3.272, 23.385], [6.298, 7.178, 18.574], [1.512, 7.226, 23.015], [1.51, 0.504, 21.624], [-0.241, 0.832, 23.438], [3.261, 6.079, 23.436], [1.798, 4.602, 17.399], [2.676, 8.707, 16.869], [3.256, 4.57, 19.784], [-0.24, 9.892, 21.913], [3.26, 4.64, 21.909], [7.044, 9.012, 18.412], [5.381, 2.431, 18.522], [4.859, 5.933, 19.367], [4.184, 9.327, 15.884], [8.774, 7.878, 18.882], [2.584, 2.026, 18.568], [5.069, 7.512, 15.776], [5.01, 7.227, 23.011], [1.51, 1.978, 23.013], [-0.241, 8.523, 23.388], [4.417, 0.76, 18.468], [3.198, 10.221, 19.703], [8.337, 2.472, 18.123], [8.51, 0.502, 21.623], [1.372, 0.44, 19.207], [5.008, 8.475, 21.426], [6.793, 3.652, 17.846], [5.431, 9.762, 17.5], [5.01, 5.752, 21.62], [6.867, -0.033, 19.788], [6.757, 8.523, 23.385], [3.844, 0.861, 16.497], [6.76, 3.274, 23.387], [8.516, -0.145, 17.803], [-0.243, 3.274, 23.384], [-0.241, 4.642, 21.91], [8.51, 7.227, 23.014], [8.51, 5.754, 21.623], [0.126, 2.074, 19.351], [8.617, 5.952, 19.287], [8.654, 3.755, 13.902], [6.995, 2.05, 14.342], [3.843, 3.32, 16.602], [10.099, 2.172, 16.745], [1.15, 4.222, 15.358], [1.453, 0.522, 15.517], [6.787, 8.169, 13.802], [10.34, 2.199, 13.844], [5.201, 5.175, 17.518], [2.675, 9.67, 14.351], [3.432, 7.093, 18.912], [7.713, 2.062, 10.8], [9.308, 9.714, 13.963]]}, "run_times": ["melt and quench of 2 cells with the learned potential PET-MAD, 64 runs (157 atoms): 2,708 to 5,599 s each on 4 vCPUs (AMD EPYC, Intel Xeon).", "r²SCAN relaxation, 125 runs (157 atoms): 108 to 845 s each on 16 vCPUs (AMD EPYC, Intel Xeon).", "HSE06 single point, 4 runs (157 atoms): 424 to 968 s each on 16 vCPUs (AMD EPYC, Intel Xeon)."]}